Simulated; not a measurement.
{"formula": "Li8N2Te", "space_group": "I4_1md", "property": "point defect", "of": {"defect": "Si on N's site"}, "method": {"name": "r²SCAN supercell at one k-point, searched from several starting structures in PBEsol, relaxed in VASP, given its energies by single points in our DFT code, corrected for its size, and set against HSE06's band edges", "program": "VASP 6.6.1 for the supercells' structures, with our DFT code for their energies, our DFT code for the band edges and the permittivity, and pydefect 0.10.1 for the correction", "known_error": "Twenty-four acceptors' levels were 0.26 eV from measured ones on average, and mostly too deep; formation energies were 0.5 eV off for Schottky and Frenkel pairs, nearly all in halides, and a like calculation of neutral oxygen vacancies was 0.8 eV off. All those tests but the oxygen vacancies' had VASP's energies for the supercells, and not our DFT code's. The cells weren't relaxed again in our DFT code, which would usually change the energies only slightly. A capture's relaxation and emission peak are more sensitive to that."}, "notes": ["Charges from +3 to −1 were calculated, in a supercell of 88 atoms whose images lie 10.1 Å apart. There, at one mean-value k-point, away from Γ, VASP relaxed 19 defect structures with PBEsol, and then, with r²SCAN, the best at each charge that the defect held. A relaxation stops, often at its first step in the second functional, once it is predicted to gain under 4 meV more in the first or 8 meV in the second, and that gain is counted. One that runs out of steps may have up to 50 meV left. The size correction (after Kumagai and Oba) uses a static permittivity of 14.9 to 15.2 by axis.", "N₂ is taken as no richer than at 1000 K and 1 bar, and all else is at 0 K.", "No charge more positive than +3 was calculated, though it may reach one, so a level may be missing, and the formation energy too high. Only the nearest neighbours are listed, so longer bonds may be left out. HSE06 often makes so wide a gap too narrow, by a few tenths of an eV or, in the widest, by over 2 eV, so levels may lie further from one edge or both than is given, and one just inside the true gap may be missed. The edges' error also passes into the formation energies of charged states, and of those with a shallow or localised carrier.", "The remaining notes are on the crystal's structure and ground state.", "The gap in r²SCAN is typically 20 to 30% too narrow, by our tests."], "caution": "Some of these results are doubtful; see the notes after them.", "structure": {"cell": {"a": 7.167, "c": 10.191}, "sites": [["Li", "4a", 0, 0, 0], ["Li", "4a", 0, 0, 0.4178], ["Li", "8b", 0, 0.1542, 0.1845], ["Li", "16c", 0.1861, 0.2456, 0.5476], ["N", "8b", 0, 0.269, 0.3759], ["Te", "4a", 0, 0, 0.7296]], "relaxed_in": "r²SCAN", "starting_structure": "a calculated one from the Materials Project"}, "values": {"host_band_gap_eV": 3.39, "stable_charges": null, "transition_levels": [{"charges": "+3/0", "above_valence_band_eV": null, "below_conduction_band_eV": null}, {"charges": "0/-1", "above_valence_band_eV": 1.99, "below_conduction_band_eV": 1.4}], "formation_energy_with_fermi_level_at_valence_band_top_eV": {"+3": null, "0": 3.81, "-1": 5.79}, "formation_energy_with_fermi_level_in_mid_gap_eV": 3.81, "growth_for_these_energies": {"favours_the_defect": "most", "chemical_potentials_from_elements_at_0_K_eV": {"Si": -2.31, "N": -1.92}, "in_equilibrium_with": ["elemental Li", "solid Li₂Te from the Materials Project", "solid Li₅SiN₃ from our own calculations"]}, "unpaired_electrons": {"+3": null, "0": 1, "-1": 0}, "capture_of_a_carrier": {"charge_before": -1, "captures": "hole", "zero_phonon_line_eV": 1.99, "relaxation_energy_eV": 0.54, "mean_phonon_energy_meV": 66, "huang_rhys_factor": null, "classical_barrier_to_nonradiative_capture_eV": null, "emission_peak_if_radiative_eV": 1.45, "emission_width_at_300_K_eV": 0.48}}, "ground_state": {"method": "r²SCAN", "program": "our DFT code", "energy_above_hull_meV_per_atom": 0, "magnetic_order": "none"}, "notes_on_the_results": {"notes": ["Aligned by the mean electrostatic potential, HSE06's valence-band top lies 0.53 eV below r²SCAN's, and its conduction-band bottom 0.10 eV below r²SCAN's, whose gap is 2.96 eV with the supercell's settings. These values leave out spin–orbit coupling, which narrows the ground state's gap by 0.04 eV. Unless it is said below, a deep level stays put while those edges move, so its depth changes by that edge's shift.", "The formation energies and levels are from single points in our DFT code with r²SCAN, at the same k-point, on the structures that VASP relaxed: the perfect cell's and the defect's at charges of +3, +2, +1, 0 and −1, and also as the trapped hole distorts it. The elements' energies are our DFT code's too, as the chemical potentials are. The structures, the spins, the orbitals that decide which states count and the relaxation that follows a capture are VASP's. So are r²SCAN's own gap and band edges above, and the energy by which the perfect crystal traps a carrier, which therefore compares only roughly with the energies here.", "A charge between +3 and 0 may be stable too.", "At a charge of −1, it has 10 Li at 2.27 to 2.60 Å, where N had 9 Li at 1.97 to 2.21 Å, and 2 Li atoms have moved 0.7 to 0.9 Å off their sites. At a charge of 0, with one unpaired electron and 36% of the atoms' spin on one Si, it has 10 Li at 2.32 to 2.70 Å, where N had 9 Li at 1.97 to 2.21 Å, and 3 Li atoms have moved 0.7 to 0.8 Å off their sites. At a charge of +3, it has 2 N at 1.88 Å and 1 Li at 2.41 Å, where N had 9 Li at 1.97 to 2.21 Å (of which 8 Li are now 2.35 to 3.61 Å away), and lies 1.5 Å off the site, and one Li atom has moved 1.8 Å away from the defect's site.", "At a charge of −1 the defect can capture a hole from the valence-band top, which frees 1.99 eV. The atoms then move, by 1.3 amu^½ Å in mass-weighted distance, and give 0.54 eV to phonons, so the emission peaks at 1.45 eV. Of that relaxation, 0.22 eV is the correction for the cell's size, mostly for the ions' polarisation beyond it. The motion and its forces are only those within the cell. By the forces that set off that motion, the phonons' mean energy is 66 meV. That makes the band 0.45 eV wide at half its height in the cold, and 0.48 eV at 300 K. The classical barrier to capture and the Huang–Rhys factor are too sensitive to the small forces that were left on the initial structure to be given. Any error in HSE06's gap passes into these energies. Stiff modes rule the phonons' mean energy, so a Huang–Rhys factor made from it would be a lower bound. The hole is taken from its band's edge, though by this method it first traps itself in this crystal, by perhaps 0.24 eV, which would lower the zero-phonon line by as much. In our tests in GaN, this method's emission peaks were 0.15 to 0.9 eV too low.", "This method gives each carrier all of its band edge's move from r²SCAN to HSE06, or none of it, though a carrier may really take a part. Carriers that several atoms near the defect share are given none, which may leave the calculated state too low at a charge of +2, +1 and 0. So the energy at a charge of +2 or +1 turns on that, and isn't settled.", "These numbers aren't settled, and are only for information. With the Fermi level at the valence-band top, the formation energy came out at 2.31 eV at a charge of +2 and 2.76 eV at +1.", "At one or more charges, the potentials at the distant atoms, on which the correction for the supercell's size is aligned, disagree among themselves. So that correction is unusually uncertain there, and the values that it's likeliest to spoil aren't given.", "With two or more holes, this defect may have a lower structure than the search found, since the atoms around it can then bond or move in more ways than were tried. So the values that this is likeliest to change aren't given, and the others are for the structures that were found."]}, "run_times": {"this_property": ["Our DFT code, r²SCAN single point (22 atoms, 75 k-points): 12 s on 4 vCPUs (AMD EPYC).", "Our DFT code, HSE06 single point with band energies (22 atoms, 75 k-points, bands at 4 k-points): 1.8 min on 16 vCPUs (AMD EPYC).", "Our DFT code, r²SCAN single point with band energies (22 atoms, 75 k-points, bands at 4 k-points): 11 s on 4 vCPUs (AMD EPYC).", "Our DFT code, r²SCAN DFPT Γ-point phonons, permittivity and Born charges with their ground state (22 atoms, 75 k-points, further k-points of its own for the field's response): 39 s on 16 vCPUs (AMD EPYC).", "pydefect, finite-size charge corrections, 30 runs: 2 to 8 s each on 4 vCPUs (AMD EPYC), summing to 97 s.", "Our DFT code, r²SCAN single point, 7 runs (88 atoms, 1 k-point): from 30 s (charged cell) to 81 s (spin-polarised, charged cell) on 4 vCPUs (Intel Xeon), summing to 5.8 min.", "Our DFT code, r²SCAN single point with band energies (22 atoms, 75 k-points, bands at 14 k-points): 35 s on 4 vCPUs (Intel Xeon).", "Its runs, timed or not, include those on the perfect crystal, and any on an element, but not those behind its hull of competing phases."]}}